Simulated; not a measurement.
{"formula": "Ca6Cu16N", "space_group": "Im-3m", "property": "relaxed structure and formation energy", "method": {"name": "r²SCAN", "program": "dft", "known_error": "On alloys and other crystals with few anions or none in our tests, it missed measured formation enthalpies by 0.05 eV per atom and volumes by 1.5% on average. Its competing phases and elements may have used any of our builds. Put on one zero, their energies agreed within 0.13 meV per atom in nine of ten, but about one magnetic run in fifty ended in another state."}, "notes": ["A learned potential took the relaxation's first steps, and DFT finished it. No distortion of lower symmetry was looked for, except any that an order of spins or orbitals brings, so the crystal may be unstable against one.", "The hull is built from a list of measured and predicted phases of these elements, in the same method. Most of those were relaxed by a learned potential and then loosely by DFT, which in a few left the potential's cell as it was.", "In our tests the cohesive energies of 22 transition metals missed by 0.4 eV per atom on average, and a compound carries its elements' errors in proportion.", "The states at the Fermi level are averaged over about 0.1 eV.", "A label such as Cu1 counts that element's sites, in the structure's order.", "The formation energy is relative to fcc Ca, fcc Cu and N₂ molecules.", "Our list of phases has no other structure of this formula, so none was compared."], "values": {"formation_energy_eV_per_atom": -0.21, "energy_above_hull_meV_per_atom": 7, "cohesive_energy_eV_per_atom": 3.67, "band_gap_eV": 0.0, "states_at_fermi_level_per_eV_per_atom": 0.27, "unenhanced_sommerfeld_coefficient_mJ_per_K2_per_mol_of_atoms": 0.63, "density_g_per_cm3": 5.91, "volume_Å3_per_atom": 15.53, "magnetic_order": "none", "dimensions_of_bonding": 3, "is_polar": false, "nearest_neighbours_Å": {"Ca–N": 2.39, "Cu–Cu": 2.49}, "neighbours": {"Ca": "1 N at 2.39 Å and 12 Cu (4 at 2.94, 4 at 3.07 and 4 at 3.16 Å)", "Cu1": "6 Cu at 2.49 Å and 6 Ca at 3.16 Å [icosahedron]", "Cu2": "8 Cu (2 at 2.49, 4 at 2.58 and 2 at 2.93 Å) and 4 Ca (2 at 2.94 and 2 at 3.07 Å)", "N": "6 Ca at 2.39 Å [NCa₆ octahedron]"}, "shortest_distances_of_other_pairs_Å": {"Ca–Ca": 3.38}, "lowest_mixture_of_other_formulas": [{"formula": "CaCu5", "space_group": "P6/mmm", "share_of_atoms": 0.783, "formation_energy_eV_per_atom": -0.115, "structure_is_from": "the Materials Project"}, {"formula": "Ca2N", "space_group": "R-3m", "share_of_atoms": 0.13, "formation_energy_eV_per_atom": -0.897, "structure_is_from": "the Materials Project"}, {"formula": "CaCu", "space_group": "P2_1/m", "share_of_atoms": 0.087, "formation_energy_eV_per_atom": -0.108, "structure_is_from": "the Materials Project"}], "energy_above_that_mixture_meV_per_atom": 7}, "structure": {"cell": {"a": 8.939}, "sites": [["Ca", "12e", 0.2675, 0, 0], ["Cu", "8c", 0.25, 0.25, 0.25], ["Cu", "24h", 0, 0.336, 0.336], ["N", "2a", 0, 0, 0]], "relaxed_in": "r²SCAN", "before_relaxation": {"source": "a guess, made by putting other elements into another crystal's structure, and relaxing or resizing it with learned potentials", "space_group": "Im-3m", "cell": {"a": 8.927}, "sites": [["Ca", "12e", 0.2674, 0, 0], ["Cu", "8c", 0.25, 0.25, 0.25], ["Cu", "24h", 0, 0.3363, 0.3363], ["N", "2a", 0, 0, 0]]}}, "notes_on_the_results": {"notes": ["The relaxed crystal is itself among the listed phases, one built by analogy with a form of Ca₆Ag₁₆N.", "No lower state came from starting with parallel spins."]}, "run_times": {"relaxation_and_ground_state": ["The learned potential PET-MAD, first guess at the structure, which DFT may not use (23 atoms): 7 s on 4 vCPUs (AMD EPYC).", "r²SCAN single point, 4 runs (23 atoms): from 12 s (5×5×5 k-mesh, light settings) to 29 s (5×5×5 k-mesh, spin-polarised, light settings) on 4 vCPUs (Intel Xeon), summing to 85 s.", "r²SCAN single point (23 atoms, 7×7×7 k-mesh): 18 s on 16 vCPUs (Intel Xeon).", "r²SCAN relaxation (23 atoms, 5×5×5 k-mesh, 4 steps): 6 s on 16 vCPUs (AMD EPYC).", "r²SCAN single point with band energies (23 atoms, 5×5×5 k-mesh, bands at 47 k-points): 19 s on 16 vCPUs (Intel Xeon).", "Together these used 18 vCPU-minutes."]}}